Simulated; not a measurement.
{"formula": "Be", "space_group": "P6_3/mmc", "property": "relaxed structure and ground state", "method": {"name": "rev-vdW-DF2", "program": "VASP 6.6.1", "in_general": "The crystal is relaxed with density functional theory in VASP, a plane-wave PAW code, using rev-vdW-DF2, a nonlocal van der Waals functional, with spin. DFT starts from a learned potential's guess (PET-MAD or PET-OMat) where that lies near the starting structure, and from the starting structure too where the guess goes far. A few collinear magnetic orders are tried wherever a moment survives, and the relaxation keeps the starting symmetry unless such an order lowers it. All this is at 0 K, for perfectly ordered crystals, without zero-point energy, spin–orbit coupling or a Hubbard U. VASP gives the energies, forces and stresses, and our own optimiser moves the atoms and the cell, with the stress corrected for the finite cutoff."}, "values": {"volume_Å3_per_atom": 7.87, "density_g_per_cm3": 1.9, "formation_energy_eV_per_atom": 0.0, "band_gap_eV": 0.0, "magnetic_order": "none"}, "structure": {"cell": {"a": 2.262, "c": 3.551}, "sites": [["Be", "2c", "1/3", "2/3", 0.25]], "relaxed_in": "rev-vdW-DF2", "starting_structure": "a measured one from the Crystallography Open Database", "before_relaxation": {"space_group": "P6_3/mmc", "cell": {"a": 2.285, "c": 3.584}, "sites": [["Be", "2c", "1/3", "2/3", 0.25]]}}, "measured": ["Measured at an unlisted temperature: a = 2.285 Å and c = 3.584 Å (Acta Crystallographica, Section B 40, 169, 1984; COD 9017314). The relaxed volume is 2.9% smaller."], "notes_on_the_results": {"notes": ["Relaxed Be: space group P6_3/mmc, 2 atoms in the primitive cell, 7.87 Å³ per atom, 1.90 g/cm³", "Neighbours: Be has 12 Be (6 at 2.20 and 6 at 2.26 Å) [anticuboctahedron].", "Formation energy: 0.000 eV per atom, from hcp Be (space group P6_3/mmc).", "Magnetism: no moments survive from a start with parallel spins.", "Band gap (rev-vdW-DF2): none, so it is a metal. Its electrons could fill whole bands, but these overlap the next by at least 1.90 eV. The density of states at the Fermi level, averaged over about 0.1 eV, is 0.06 per eV per atom."]}, "run_times": {"this_calculation": ["VASP, rev-vdW-DF2 single point (2 atoms, 320 k-points, spin-polarised, light settings): 6 s on 16 vCPUs (AMD EPYC).", "The learned potential PET-OMat, finite-difference Hessian to precondition DFT's relaxation, 2 runs (2 atoms): 7 to 8 s each on 4 vCPUs (Intel Xeon).", "VASP, rev-vdW-DF2 relaxation, 2 runs (2 atoms): 21 s (3,564 k-points, 3 steps) and 37 s (7,935 k-points, 4 steps) on 16 vCPUs.", "VASP, rev-vdW-DF2 single point with band energies (2 atoms, 3,179 k-points, bands at 472 k-points): 52 s on 16 vCPUs (AMD EPYC).", "Together these used 32 vCPU-minutes."]}}